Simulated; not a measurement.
{"formula": "C6H14Bi2I8N2O4S2", "space_group": "P2_1", "property": "spin–orbit splittings at the band edges", "method": {"name": "r²SCAN with spin–orbit coupling", "program": "dft", "known_error": "In our tests on 11 semiconductors with no atom heavier than tellurium, r²SCAN's split-off energies were typically 5% under the measured ones (in Carrier and Wei, arXiv:cond-mat/0403409), while its gaps are usually too narrow, and its spin splittings have had only one test against measurement (Sakano et al., arXiv:1205.3005)."}, "notes": ["The bands, and so the gap, were made self-consistent with spin–orbit coupling, with no atom moved.", "Coordinates of k are in the reciprocal axes of the conventional cell.", "The remaining notes are on the crystal's structure and ground state.", "Without spin–orbit coupling, the gap in r²SCAN+rVV10 of a compound of Pb, Bi or Po can be far wider than the real one, as it is in PbTe and Bi₂Te₃.", "With spin–orbit coupling a gap in r²SCAN+rVV10 is usually too narrow, so it needn't be nearer the real one than the gap without."], "caution": "The crystal's structure or ground state is in some doubt; see the notes after the results.", "values": {"r²SCAN_gap_without_the_coupling_eV": 2.75, "r²SCAN_gap_with_the_coupling_eV": 1.74, "valence_top_at": "near k = (0.08, 0, −0.17)", "conduction_bottom_at": "near k = (0.08, 0, −0.17)", "valence_spin_splitting_meV": 29, "valence_spin_splitting_coefficient_α_eV_Å": 0.21, "conduction_spin_splitting_meV": 41, "conduction_spin_splitting_coefficient_α_eV_Å": 0.25}, "structure": {"cell": {"a": 12.246, "b": 7.697, "c": 15.203, "beta": 92.94}, "sites": [["N", "2a", 0.1036, 0.0015, 0.4083], ["N", "2a", 0.2081, 0.5902, 0.0105], ["H", "2a", 0.0578, 0.9282, 0.3632], ["H", "2a", 0.0703, 0.1239, 0.4093], ["H", "2a", 0.0966, 0.9486, 0.4701], ["H", "2a", 0.139, 0.5464, 0.0398], ["H", "2a", 0.1628, 0.2858, 0.2286], ["H", "2a", 0.2276, 0.5004, 0.9638], ["H", "2a", 0.1884, 0.7063, 0.9791], ["H", "2a", 0.2685, 0.0554, 0.4427], ["H", "2a", 0.2691, 0.7458, 0.4207], ["H", "2a", 0.3133, 0.8866, 0.0731], ["H", "2a", 0.3441, 0.8412, 0.3376], ["H", "2a", 0.3686, 0.7925, 0.1714], ["H", "2a", 0.3764, 0.5896, 0.0463], ["H", "2a", 0.3577, 0.3313, 0.2344], ["Bi", "2a", 0.2498, 0.0935, 0.8149], ["Bi", "2a", 0.2901, 0.591, 0.6573], ["C", "2a", 0.2205, 0.0075, 0.3848], ["C", "2a", 0.2361, 0.1364, 0.3112], ["C", "2a", 0.2623, 0.8275, 0.3619], ["C", "2a", 0.2853, 0.4615, 0.1437], ["C", "2a", 0.2994, 0.6076, 0.0784], ["C", "2a", 0.3005, 0.7856, 0.1223], ["O", "2a", 0.1468, 0.2155, 0.2828], ["O", "2a", 0.1985, 0.3812, 0.1437], ["O", "2a", 0.3278, 0.1597, 0.2853], ["O", "2a", 0.3703, 0.4371, 0.1965], ["S", "2a", 0.1742, 0.7032, 0.2854], ["S", "2a", 0.1723, 0.8437, 0.1705], ["I", "2a", 0.0803, 0.9776, 0.9392], ["I", "2a", 0.111, 0.4259, 0.7889], ["I", "2a", 0.125, 0.9065, 0.6453], ["I", "2a", 0.1586, 0.4414, 0.5001], ["I", "2a", 0.3815, 0.749, 0.8388], ["I", "2a", 0.391, 0.2274, 0.9635], ["I", "2a", 0.4183, 0.2516, 0.6853], ["I", "2a", 0.4556, 0.7623, 0.559]], "relaxed_in": "r²SCAN+rVV10", "starting_structure": "a measured one from the Crystallography Open Database"}, "ground_state": {"method": "r²SCAN+rVV10", "program": "dft", "energy_above_hull_meV_per_atom": 96, "magnetic_order": "none"}, "notes_on_the_results": {"notes": ["Without the coupling, neither edge is a threefold level that lies clear of the other bands, so no split-off energy is given.", "Spins at the valence edge: the band's two branches lie 29 meV apart. The edge lies 0.079 Å⁻¹ from Γ, where time reversal makes them meet, and 5.8 meV higher than the band there. Near Γ they part by 2αk, with a linear coefficient α of 0.21 eV Å along [2 0 −3] and next to nothing across it. The spins keep mostly to one axis, roughly along [3 0 1]. Their component along it makes up 100% of their squared length, with each direction of k weighted by its splitting squared. Rashba's pattern makes up 50% of the spins' squared length, with the same weights.", "Spins at the conduction edge: the band's two branches lie 41 meV apart. The edge lies 0.107 Å⁻¹ from Γ, where time reversal makes them meet, and 11 meV lower than the band there. Near Γ they part by 2αk, with a linear coefficient α of 0.25 eV Å roughly along [2 0 −3], 0.08 roughly along [2 0 1], and next to nothing at right angles to both. The spins mix Rashba's pattern with a radial one. Their component along any one axis makes up at most 85% of their squared length, with each direction of k weighted by its splitting squared. Rashba's pattern makes up 71% of the spins' squared length, with the same weights.", "The remaining notes are on the crystal's structure and ground state.", "The ground state's band edges weren't searched for again with spin–orbit coupling, so its gap with that may be too wide."]}, "run_times": {"this_property": ["r²SCAN single point, 2 runs (76 atoms): 28 s (12 k-points) and 95 s (32 k-points) on 16 vCPUs (Intel Xeon).", "r²SCAN single point with band energies, 2 runs (76 atoms, 12 k-points): 37 s (bands at 11 k-points) and 2.6 min (bands at 54 k-points) on 16 vCPUs (Intel Xeon).", "r²SCAN+SOC single point with band energies (76 atoms, 12 k-points, with a search for the band edges over many further k-points): 25 min on 16 vCPUs (Intel Xeon).", "Together these used 8.2 vCPU-hours."]}}